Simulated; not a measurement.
{"formula": "SnS2", "space_group": "Fd-3m", "property": "point defect", "of": {"defect": "S on Sn's site"}, "method": {"name": "r²SCAN supercell at one k-point, searched from several starting structures in PBEsol, corrected for its size, and set against HSE06's band edges", "program": "VASP 6.6.1, with our DFT code for the band edges and the permittivity, our DFT code for the search for higher spins, and pydefect 0.10.1 for the correction", "known_error": "This sort of defect wasn't checked systematically, but donors' levels deeper than 0.1 eV were 0.4 eV from measured ones on average, and anion vacancies' 0.6 eV; formation energies were 0.5 eV off for Schottky and Frenkel pairs, nearly all in halides, and a like calculation of neutral oxygen vacancies was 0.8 eV off."}, "notes": ["Charges from +2 to 0 were calculated, in a supercell of 48 atoms whose images lie 10.4 Å apart. There, at one mean-value k-point, away from Γ, VASP relaxed ten defect structures with PBEsol, and then, with r²SCAN, the best at each charge that the defect held. A relaxation stops, often at its first step in the second functional, once it is predicted to gain under 4 meV more in the first or 8 meV in the second, and that gain is counted. One that runs out of steps may have up to 50 meV left. The size correction (after Kumagai and Oba) uses a static permittivity of 12.6.", "The remaining notes are on the crystal's structure and ground state.", "The gap in r²SCAN is typically 20 to 30% too narrow, by our tests."], "caution": "Some of these results are doubtful; see the notes after them.", "structure": {"origin_choice": 2, "cell": {"a": 10.44}, "sites": [["Sn", "16c", 0, 0, 0], ["S", "32e", 0.2469, 0.2469, 0.2469]], "relaxed_in": "r²SCAN", "starting_structure": "a calculated one from the Materials Project"}, "values": {"host_band_gap_eV": 2.08, "stable_charges": null, "transition_levels": [{"charges": "+1/0", "above_valence_band_eV": null, "below_conduction_band_eV": null}], "formation_energy_with_fermi_level_at_valence_band_top_eV": {"+1": null, "0": 1.97}, "formation_energy_with_fermi_level_in_mid_gap_eV": 1.97, "growth_for_these_energies": {"favours_the_defect": "most", "chemical_potentials_from_elements_at_0_K_eV": {"S": 0.0, "Sn": -1.46}, "in_equilibrium_with": ["elemental S"]}, "opposite_growth": {"chemical_potentials_from_elements_at_0_K_eV": {"S": -0.47, "Sn": -0.52}, "in_equilibrium_with": ["solid Sn₂S₃ from the Materials Project"], "adds_to_formation_energy_eV": 1.42}, "unpaired_electrons": {"+1": 1, "0": 0}}, "ground_state": {"method": "r²SCAN", "program": "our DFT code", "energy_above_hull_meV_per_atom": 0, "magnetic_order": "none"}, "notes_on_the_results": {"notes": ["Aligned by the mean electrostatic potential, HSE06's valence-band top lies 0.36 eV below r²SCAN's, and its conduction-band bottom 0.18 eV above r²SCAN's, whose gap is 1.54 eV with the supercell's settings. These values leave out spin–orbit coupling, which hardly changes the ground state's gap. Unless it is said below, a deep level stays put while those edges move, so its depth changes by that edge's shift.", "At a charge of +1, with one unpaired electron and 60% of the atoms' spin on one S, it has 3 S at 2.08 to 2.15 Å, where Sn had 6 S at 2.58 Å (of which 3 S are now 2.99 to 3.20 Å away), and lies 0.6 Å off the site. At a charge of 0, it has 6 S at 2.46 to 2.50 Å, where Sn had 6 S at 2.58 Å.", "Where a closed shell's last filled and first empty orbitals lay close in energy and were at least partly localised, our DFT code relaxed it in r²SCAN both without spin and as a triplet. For the charge of +2, where they lay 0.03 eV apart, the triplet was then relaxed in VASP too, and there it lies 0.53 eV lower than the closed shell once the spread carriers have moved with the band edges (0.17 eV lower before), and so takes its place. No state with opposed spins and no net moment was sought.", "At a charge of +1 the defect can capture an electron from the conduction-band bottom, which frees 1.64 eV. Its luminescence isn't settled, since its level (+1/0) turns on whether one of its orbitals moves with a band edge, which is in doubt, so these numbers are only for information. The atoms then move, by 6.3 amu^½ Å in mass-weighted distance, and give 0.42 eV to phonons, so the emission peaks at 1.22 eV. Of that relaxation, 0.12 eV is the correction for the cell's size, mostly for the ions' polarisation beyond it. The motion and its forces are only those within the cell. By the forces that set off that motion, the phonons' mean energy is 28 meV, and so the Huang–Rhys factor is 15. That makes the band 0.25 eV wide at half its height in the cold, and 0.36 eV at 300 K. The two states' parabolas cross 0.88 eV up, which is the classical barrier to capture without light. Any error in HSE06's gap passes into these energies.", "No run was made at a negative charge, since the search stops where PBEsol shows no level of the defect's own for more electrons, so such a state isn't ruled out.", "This method gives each carrier all of its band edge's move from r²SCAN to HSE06, or none of it, though a carrier may really take a part. Carriers that several atoms near the defect share are given none, which may leave the calculated state too low at a charge of +2 and +1. Carriers in a wide orbital are given all of it, which raises the calculated state by 0.4 eV at a charge of +2, and may be too much. So the energy at a charge of +2 turns on that, and isn't settled. That leaves the list of stable charges unsettled.", "These numbers aren't settled, and are only for information. The charges that came out stable are +1 and 0. With the Fermi level at the valence-band top, the formation energy came out at 1.66 eV at a charge of +2 and 1.53 eV at +1. Counted from the valence-band top, the runs put the level (+1/0) at 0.43 eV.", "The energy at a charge of +1 and the levels beside it aren't settled, since they turn on whether one of its orbitals shifts with a band edge from r²SCAN to HSE06. Only the nearest neighbours are listed, so longer bonds may be left out.", "Another form of this crystal is 4 meV per atom lower, so this one may be unstable to a distortion that this supercell can't hold."]}, "run_times": {"this_property": ["Our DFT code, HSE06 single point (12 atoms, 3×3×3 k-mesh): 15 s on 16 vCPUs (AMD EPYC).", "Our DFT code, HSE06 single point with band energies (12 atoms, 3×3×3 k-mesh, bands at 1 k-point): 16 s on 16 vCPUs (AMD EPYC).", "Our DFT code, r²SCAN single point with band energies (12 atoms, 4×4×4 k-mesh, bands at 4 k-points): 7 s on 4 vCPUs (Intel Xeon 6975P-C).", "Our DFT code, r²SCAN DFPT Γ-point phonons, permittivity and Born charges with their ground state (12 atoms, 4×4×4 k-mesh, further k-points of its own for the field's response): 62 s on 4 vCPUs (Intel Xeon 6975P-C).", "pydefect, finite-size charge corrections, 11 runs: 2 to 3 s each on 4 vCPUs, summing to 26 s.", "Our DFT code, r²SCAN relaxation of a supercell's atoms, to compare its spins, 2 runs (48 atoms, 1 k-point): 85 s (7 steps) and 5.8 min (spin-polarised, 11 steps) on 4 vCPUs (Intel Xeon).", "Its runs, timed or not, include those on the perfect crystal, and any on an element, but not those behind its hull of competing phases."]}}